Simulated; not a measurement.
{"title": "AsH₂C(CH₃)₃(g) + CH₃* → AsHC(CH₃)₃* + CH₄(g), at a surface Ga atom at the trench's edge on GaAs(001)-β2(2×4)", "sort": "exchange with a surface group", "process": "epitaxy on GaAs from the vapour, or its doping, pretreatment or contamination", "equation": "AsH₂C(CH₃)₃(g) + CH₃* → AsHC(CH₃)₃* + CH₄(g)", "surface": "GaAs(001)-β2(2×4): two As dimers on top and one in a trench. It is clean but for the reacting site. The site is a threefold atom at the trench's edge and the dimer atom that it bears (Ga and As), of which the first bears CH₃ and the second H. The step takes place at the first of those two atoms. In the equation, * marks a group on the surface.", "molecules": ["tert-butylarsine"], "series": [{"series": "exchange with a surface group, as the reaction changes (crystal: GaAs; face: (001)-β2(2×4); cover of the other sites: none; other atom's group: H; at a surface Ga atom at the trench's edge)", "what_changes": "the reaction", "here": "AsH₂C(CH₃)₃(g) + CH₃* → AsHC(CH₃)₃* + CH₄(g)"}, {"series": "exchange with a surface group, as the crystal changes (reaction: AsH₂C(CH₃)₃(g) + CH₃* → AsHC(CH₃)₃* + CH₄(g); face: (001)-β2(2×4); cover of the other sites: none; site: a threefold atom at the trench's edge and the dimer atom that it bears; other atom's group: H)", "what_changes": "the crystal", "here": "GaAs, at a surface Ga atom at the trench's edge"}], "method": {"slab": "The slab has 7 atomic layers, and was built at the bulk's r²SCAN+rVV10 lattice constants. Its lowest two layers are held, as is the underside's ending of H on three dangling bonds in four. The top's reconstruction and cover were chosen, and weren't tested against others. For this record DFT relaxed all but the 56 held atoms of the slab's 129 (Ga₄₄As₅₆CH₂₈), in a periodic cell of 15.97 by 15.97 Å at 90° (2.55 nm²) that is 25 Å high.", "dft": "Plane-wave PAW DFT in our DFT code, with a cutoff of 510 eV (around which the plane waves fade out), the single k-point (0.25, 0.25), Gaussian smearing of 0.02 eV and a dipole correction. Each gas is one molecule in a box, at the same cutoff. Structures were converged on r²SCAN+rVV10's own forces, to 0.03 eV/Å unless a doubt says otherwise, by our optimiser, in which a learned potential only chooses the next point. Each energy is then a single point with a search for lower electronic states, magnetic ones included. The values in HSE06-D3(BJ), rev-vdW-DF2, RPBE and ωB97M-V are such single points on r²SCAN+rVV10's structures, and not those methods' own minima or saddles. RPBE has no dispersion term, so can put a state that dispersion binds, as it does a large adsorbed molecule, far too high.", "search": "Paths were searched with the potential PET-MAD (PET-MAD-S 1.6, learned from r²SCAN without spin), with D3(BJ) added. From 1 choice of reacting atoms it relaxed 112 poses with the bonds half made, tried to climb from 16 of them to saddles, and drove the bonds from 10 other starts, and found 10 paths, repeats included. 2 of the lowest paths were then tried in DFT. The record gives one that runs downhill from the gas if there is one, and otherwise the lowest, preferring those without side reactions. Each saddle has a negative curvature in DFT, and was followed down on both sides. A lower path, or another reaction altogether, may exist. Any barrier between the gas and the path's start wasn't searched for in DFT.", "zero_point_terms": "They are harmonic, from the vibrations of 13 atoms at and around the reacting bonds, with all the others held. Each is for r²SCAN+rVV10's own states, and needn't suit a method whose value is between others. None is given for a value whose free molecule isn't wholly among those atoms.", "warnings": "The optimiser's points go through the program's interface for dynamics, which can warn of a trajectory's energy whenever the search jumps to an unrelated structure. A real change of electronic state at a given structure shows against its single point, and is then listed as a doubt."}, "known_errors": ["This sort of step hasn't been checked against measurements. Where 17 of our saddles' energies from the gas were set against experiments, mostly for small molecules on silicon and metals, r²SCAN+rVV10 was off by 0.38 eV on average (70% of their mean size), and too low in 16. On the same structures the error was 0.30 eV (55%) in rev-vdW-DF2, 0.28 eV (51%) in RPBE.", "In 94 random steps of this kind, a second search with two to four times the tries found a path more than 0.1 eV lower, or one with no barrier, in 6, where barriers averaged 1.0 eV. Six slower ones hadn't ended, and neither search can find a mechanism that wasn't among its routes.", "On our structures, mostly of non-metals, VASP's single points repeated 133 of r²SCAN+rVV10's barriers to 0.008 eV on average (1% of their mean size), and 159 reaction energies to 0.012 eV (1%). A finer k-mesh moved such values by under 0.01 eV on average (under 1%), and by 0.17 eV at most.", "Energies are electronic ones, extrapolated to no smearing, with no zero-point, thermal or entropy terms and no spin–orbit coupling. They hold for this slab and coverage, and the slab's size wasn't varied for this case."], "reacting_bonds": {"site_and_mechanism": "the molecule's H atom bonds to the surface group's C atom, and the rest of the molecule stays on the surface", "bonds_to_form": ["H144–C126"], "bonds_to_break": ["As130–H144", "Ga14–C126"], "pairs_that_the_search_drew_together": ["As130–Ga14"]}, "outcome": "One saddle was found on the path.", "values": [{"quantity": "barrier", "definition": "The energy of the saddle less that of the path's start.", "eV": {"r²SCAN+rVV10": 1.53, "HSE06-D3(BJ)": 1.6, "rev-vdW-DF2": 1.44, "RPBE": 1.4, "ωB97M-V": 1.84}, "agreement": "The slab's 4 methods with dispersion span 0.40 eV, or 26% of r²SCAN+rVV10's value.", "zero_point_term_to_add_eV": {"r²SCAN+rVV10": -0.09}}, {"quantity": "saddle's energy from the gas", "definition": "The energy of the saddle less that of the reactants apart. It's negative where the saddle lies below the gas's level.", "eV": {"r²SCAN+rVV10": 0.46, "HSE06-D3(BJ)": 0.26, "rev-vdW-DF2": 0.59, "RPBE": 1.42, "ωB97M-V": 0.73}, "agreement": "The slab's 4 methods with dispersion agree on the sign, and span 0.47 eV, or 102% of r²SCAN+rVV10's value. RPBE, without dispersion, has the same sign as r²SCAN+rVV10."}, {"quantity": "reverse barrier", "definition": "The energy of the saddle less that of the path's end.", "eV": {"r²SCAN+rVV10": 1.1, "HSE06-D3(BJ)": 1.11, "rev-vdW-DF2": 1.2, "RPBE": 1.19, "ωB97M-V": 1.36}, "agreement": "The slab's 4 methods with dispersion span 0.26 eV, or 24% of r²SCAN+rVV10's value.", "zero_point_term_to_add_eV": {"r²SCAN+rVV10": -0.12}}, {"quantity": "adsorption energy", "definition": "The energy of the path's start less that of the reactants apart. It's negative where the gas binds, before it reacts. Only places near the reacting sites were searched.", "eV": {"r²SCAN+rVV10": -1.07, "HSE06-D3(BJ)": -1.34, "rev-vdW-DF2": -0.85, "RPBE": 0.02, "ωB97M-V": -1.11}, "agreement": "The slab's 4 methods with dispersion agree on the sign, and span 0.49 eV, or 46% of r²SCAN+rVV10's value."}, {"quantity": "reaction energy", "definition": "The energy of the products apart less that of the reactants apart. It's negative where the step releases energy. The surface after was relaxed from this path's end, and may not be in its lowest form.", "eV": {"r²SCAN+rVV10": -0.39, "HSE06-D3(BJ)": -0.55, "rev-vdW-DF2": -0.42, "RPBE": 0.07, "ωB97M-V": -0.32}, "agreement": "The slab's 4 methods with dispersion agree on the sign, and span 0.23 eV, or 59% of r²SCAN+rVV10's value. RPBE, without dispersion, has the opposite sign to r²SCAN+rVV10."}, {"quantity": "reaction energy to the lowest product found", "definition": "The same equation's energy, to the lowest product of a separate search over sites and conformers, which a learned potential proposed and DFT relaxed. No path to that product was calculated. This case's series take this value. In it Ga14 is bonded to As130, As31, As27 and As4; Ga17 is bonded to As6, As31 and As35; As130 is bonded to H145, C131 and Ga14.", "eV": {"r²SCAN+rVV10": -1.09, "HSE06-D3(BJ)": -1.28, "rev-vdW-DF2": -1.07, "RPBE": -0.59, "ωB97M-V": -1.09}, "agreement": "The slab's 4 methods with dispersion agree on the sign, and span 0.21 eV, or 19% of r²SCAN+rVV10's value. RPBE, without dispersion, has the same sign as r²SCAN+rVV10."}, {"quantity": "reaction energy before anything leaves", "definition": "The energy of the path's end less that of the reactants apart.", "eV": {"r²SCAN+rVV10": -0.64, "HSE06-D3(BJ)": -0.85, "rev-vdW-DF2": -0.62, "RPBE": 0.24, "ωB97M-V": -0.63}, "agreement": "The slab's 4 methods with dispersion agree on the sign, and span 0.23 eV, or 36% of r²SCAN+rVV10's value. RPBE, without dispersion, has the opposite sign to r²SCAN+rVV10."}, {"quantity": "desorption energy of what leaves", "definition": "The energy of the products apart less that of the path's end. It includes the surface's relaxation afterwards, and no barrier to it was searched for.", "eV": {"r²SCAN+rVV10": 0.25, "HSE06-D3(BJ)": 0.3, "rev-vdW-DF2": 0.19, "RPBE": -0.17, "ωB97M-V": 0.31}, "agreement": "The slab's 4 methods with dispersion agree on the sign, and span 0.12 eV, or 48% of r²SCAN+rVV10's value. RPBE, without dispersion, has the opposite sign to r²SCAN+rVV10.", "zero_point_term_to_add_eV": {"r²SCAN+rVV10": -0.02}}], "rate_constants": {"about": "log₁₀ of rates in s⁻¹ over one saddle at one site, by harmonic transition-state theory. Each takes its method's energies, and r²SCAN+rVV10's quantum vibrations of the atoms that the zero-point terms cover, with those under 50 cm⁻¹ raised to that. The spread is that of the methods with dispersion. It isn't the whole error, since tunnelling, other paths, anharmonic motion and the other atoms' entropy are left out. None is given where a barrier is too low for the theory, or from a molecule that the method binds by under 3kT. They haven't been checked against measurements, and aren't rates of growth or etching.", "tables": [{"of": "From the path's start over the saddle. The molecule can desorb instead, so this doesn't rank gases by how readily they react.", "rates": [{"celsius": 400, "log10_per_second": {"r²SCAN+rVV10": 1.5, "HSE06-D3(BJ)": 1.0, "rev-vdW-DF2": 2.2, "RPBE": null, "ωB97M-V": -0.8}, "spread_in_decades": 3.0}, {"celsius": 550, "log10_per_second": {"r²SCAN+rVV10": 3.5, "HSE06-D3(BJ)": 3.1, "rev-vdW-DF2": 4.1, "RPBE": null, "ωB97M-V": 1.6}, "spread_in_decades": 2.5}, {"celsius": 700, "log10_per_second": {"r²SCAN+rVV10": 4.9, "HSE06-D3(BJ)": 4.5, "rev-vdW-DF2": 5.4, "RPBE": null, "ωB97M-V": 3.3}, "spread_in_decades": 2.1}]}, {"of": "Backwards from the path's end over the saddle. The molecule can desorb instead, so this doesn't rank gases by how readily they react.", "rates": [{"celsius": 400, "log10_per_second": {"r²SCAN+rVV10": 3.2, "HSE06-D3(BJ)": 3.1, "rev-vdW-DF2": null, "RPBE": null, "ωB97M-V": 1.2}}, {"celsius": 550, "log10_per_second": {"r²SCAN+rVV10": 4.5, "HSE06-D3(BJ)": 4.4, "rev-vdW-DF2": null, "RPBE": null, "ωB97M-V": 2.9}}, {"celsius": 700, "log10_per_second": {"r²SCAN+rVV10": null, "HSE06-D3(BJ)": 5.3, "rev-vdW-DF2": null, "RPBE": null, "ωB97M-V": 4.0}}]}]}, "states": {"about": "All of these are r²SCAN+rVV10's, unless a key names another method. An atom's number is its place in the cell, and a bonded neighbour is any atom within about 1.3 times the sum of the covalent radii, which at a saddle can be a mere contact. Energies count from the surface before the step, with any arriving gas far away. An imaginary wavenumber is from DFT's curvature along a direction that the optimiser's model gave, so its size is a lower limit. Stiff vibrations are the harmonic ones above 1300 cm⁻¹, of the atoms around the reacting bonds alone. Bader's charges are left out where their basins were doubtful, and on a slab with covalent bonds between like atoms, where their signs can mislead. Löwdin's are on another scale, and are too positive by the electrons that their orbitals miss, as their mean shows. A slab's gap and edges are those of the whole thin slab at its k-points, surface states and underside included, so they aren't the material's own. Those points omit Γ, so they can overstate even the slab's gap, and serve only to compare states. Where a molecule has no bound empty level, its LUMO is a state of its box. The dipole is the whole cell's, and is positive where its positive end is on top.", "in_order": [{"state": "the surface before the step", "is": "a minimum", "lengths_Å": {"Ga14–C126": 1.96}, "stiff_vibrations_per_cm": [1439, 1444, 2187, 3031, 3114, 3120], "bonded_neighbours_Å": {"Ga14": "C126 1.96, As31 2.46, As27 2.51, As4 2.51", "C126": "H129 1.09, H128 1.09, H127 1.09, Ga14 1.96"}, "loewdin_charges_e": {"Ga14": 0.32, "C126": -0.73, "mean of all atoms": 0.03}, "gap_eV": {"r²SCAN+rVV10": 1.56, "HSE06-D3(BJ)": 2.0}, "band_edges_from_the_vacuum_eV": {"r²SCAN+rVV10": {"highest_filled": -5.18, "lowest_empty": -3.62}, "HSE06-D3(BJ)": {"highest_filled": -5.4, "lowest_empty": -3.4}}, "dipole_e_Å": -0.6}, {"state": "the arriving gas", "is": "a molecule of AsC₄H₁₁", "lengths_Å": {"As130–H144": 1.52}, "stiff_vibrations_per_cm": [2159, 2173], "bonded_neighbours_Å": {"As130": "H145 1.52, H144 1.52, C131 2.01", "H144": "As130 1.52"}, "loewdin_charges_e": {"As130": 0.2, "H144": 0.0, "mean of all atoms": 0.03}, "homo_lumo_gap_eV": {"r²SCAN+rVV10": 5.76, "HSE06-D3(BJ)": 5.99}}, {"state": "the path's start", "is": "a minimum", "energy_eV": -1.07, "lengths_Å": {"H144–C126": 3.56, "As130–H144": 1.51, "Ga14–C126": 1.97, "As130–Ga14": 4.76}, "stiff_vibrations_per_cm": [1441, 1444, 2175, 2181, 2227, 3019, 3105, 3115], "bonded_neighbours_Å": {"Ga14": "C126 1.97, As31 2.46, As27 2.50, As4 2.52", "C126": "H127 1.09, H128 1.09, H129 1.09, Ga14 1.97", "As130": "H144 1.51, H145 1.51, C131 2.00, Ga11 2.57", "H144": "As130 1.51"}, "loewdin_charges_e": {"Ga14": 0.31, "C126": -0.73, "As130": 0.45, "H144": 0.02, "mean of all atoms": 0.03}, "gap_eV": {"r²SCAN+rVV10": 1.56, "HSE06-D3(BJ)": 2.01}, "dipole_e_Å": -0.12, "other_bonds_since_the_reactants": "Ga11–As130 formed"}, {"state": "the saddle", "is": "a saddle", "energy_eV": 0.46, "lengths_Å": {"H144–C126": 1.4, "As130–H144": 1.89, "Ga14–C126": 2.18, "As130–Ga14": 3.77}, "angles_deg": {"As130–H144–C126": 159, "Ga14–C126–H144": 75}, "imaginary_wavenumber_per_cm": 1155, "stiff_vibrations_per_cm": [1366, 1434, 1479, 2177, 2184, 2897, 3043, 3121], "bonded_neighbours_Å": {"Ga14": "C126 2.18, As27 2.44, As31 2.46, As4 2.49", "C126": "H128 1.09, H129 1.09, H127 1.11, H144 1.40, Ga14 2.18", "As130": "H145 1.51, H144 1.89, C131 2.01, Ga11 2.46", "H144": "C126 1.40, As130 1.89"}, "loewdin_charges_e": {"Ga14": 0.28, "C126": -0.72, "As130": 0.21, "H144": 0.17, "mean of all atoms": 0.03}, "gap_eV": {"r²SCAN+rVV10": 1.51, "HSE06-D3(BJ)": 1.96}, "dipole_e_Å": -0.2, "other_bonds_since_the_reactants": "Ga11–As130 formed"}, {"state": "the path's end", "is": "a minimum", "energy_eV": -0.64, "lengths_Å": {"H144–C126": 1.09, "As130–H144": 3.35, "Ga14–C126": 3.03, "As130–Ga14": 4.8}, "bonded_neighbours_Å": {"Ga14": "As31 2.39, As27 2.40, As4 2.46", "C126": "H128 1.09, H129 1.09, H127 1.09, H144 1.09", "As130": "H145 1.52, C131 2.02, Ga11 2.44", "H144": "C126 1.09"}, "loewdin_charges_e": {"Ga14": 0.26, "C126": -0.64, "As130": 0.09, "H144": 0.2, "mean of all atoms": 0.03}, "gap_eV": {"r²SCAN+rVV10": 1.46, "HSE06-D3(BJ)": 1.91}, "dipole_e_Å": -0.55, "other_bonds_since_the_reactants": "Ga11–As130 formed"}, {"state": "the surface after the step", "is": "a minimum", "lengths_Å": {"As130–Ga14": 4.78}, "stiff_vibrations_per_cm": [2169, 2202], "bonded_neighbours_Å": {"Ga14": "As31 2.39, As27 2.39, As4 2.46", "As130": "H145 1.52, C131 2.03, Ga11 2.44"}, "loewdin_charges_e": {"Ga14": 0.25, "As130": 0.1, "mean of all atoms": 0.03}, "gap_eV": {"r²SCAN+rVV10": 1.4, "HSE06-D3(BJ)": 1.85}, "band_edges_from_the_vacuum_eV": {"r²SCAN+rVV10": {"highest_filled": -5.18, "lowest_empty": -3.78}, "HSE06-D3(BJ)": {"highest_filled": -5.4, "lowest_empty": -3.55}}, "dipole_e_Å": -0.62, "other_bonds_since_the_reactants": "Ga11–As130 formed"}, {"state": "the leaving gas", "is": "a molecule of CH₄", "lengths_Å": {"H144–C126": 1.09}, "bonded_neighbours_Å": {"C126": "H144 1.09, H129 1.09, H127 1.09, H128 1.09", "H144": "C126 1.09"}, "loewdin_charges_e": {"C126": -0.65, "H144": 0.21, "mean of all atoms": 0.04}, "homo_lumo_gap_eV": {"r²SCAN+rVV10": 9.73, "HSE06-D3(BJ)": 10.18}}]}, "structures": {"about": "Positions in Å of the reacting groups and the atoms that hold them, with the vacuum along +z. The slab is periodic in its plane, so two bonded atoms may be printed a cell apart. The minima and saddles are r²SCAN+rVV10's.", "the path's start": "As4 8.06 6.82 15.19; Ga11 9.74 1.83 14.01; Ga14 10.21 6.10 14.09; As27 10.07 3.97 12.79; As31 10.15 7.94 12.45; C126 11.75 6.13 15.31; H127 11.99 7.15 15.61; H128 11.53 5.54 16.21; H129 12.62 5.69 14.81; As130 11.74 1.86 15.62; C131 12.34 0.32 16.76; C132 13.75 0.63 17.26; H133 14.08 -0.18 17.91; H134 14.46 0.71 16.43; H135 13.78 1.56 17.83; C136 11.35 0.20 17.91; H137 11.37 1.08 18.55; H138 10.33 0.05 17.56; H139 11.62 -0.67 18.52; C140 12.33 -0.94 15.91; H141 11.31 -1.19 15.59; H142 12.96 -0.86 15.03; H143 12.69 -1.78 16.51; H144 11.42 2.87 16.70; H145 13.03 2.48 15.14", "the saddle": "As4 8.04 6.80 15.20; Ga11 9.79 1.87 14.16; Ga14 10.05 6.01 13.96; As27 10.02 3.91 12.70; As31 10.16 7.95 12.45; C126 11.73 6.14 15.35; H127 11.61 7.19 15.03; H128 11.66 6.19 16.44; H129 12.74 5.88 15.03; As130 11.44 2.93 15.64; C131 11.80 2.03 17.39; C132 13.16 2.53 17.90; H133 13.37 2.06 18.87; H134 13.96 2.27 17.21; H135 13.16 3.61 18.04; C136 10.69 2.41 18.37; H137 10.66 3.48 18.55; H138 9.71 2.09 18.00; H139 10.87 1.91 19.33; C140 11.83 0.53 17.15; H141 10.87 0.16 16.80; H142 12.59 0.26 16.41; H143 12.07 0.01 18.09; H144 11.32 4.81 15.40; H145 12.77 2.71 14.97", "the path's end": "As4 8.00 6.84 15.19; Ga11 9.93 1.76 14.37; Ga14 9.76 6.05 13.66; As27 10.08 3.83 12.81; As31 10.16 8.03 12.38; C126 12.25 6.24 15.37; H127 11.91 7.25 15.13; H128 13.06 6.31 16.10; H129 12.63 5.74 14.48; As130 11.69 2.30 15.96; C131 12.11 0.57 16.91; C132 13.54 0.72 17.42; H133 13.82 -0.15 18.02; H134 14.26 0.80 16.60; H135 13.65 1.61 18.05; C136 11.14 0.43 18.08; H137 11.20 1.29 18.75; H138 10.11 0.35 17.73; H139 11.38 -0.47 18.66; C140 12.02 -0.65 16.01; H141 10.99 -0.82 15.69; H142 12.65 -0.55 15.12; H143 12.34 -1.55 16.55; H144 11.45 5.65 15.82; H145 12.83 2.20 14.96"}, "run_times": ["relaxations with the learned potential PET-MAD and D3(BJ) (129 atoms): 34 s on 8 vCPUs (Intel Xeon).", "search for the step's paths with the learned potential PET-MAD and D3(BJ), 2 runs (145 atoms): 1,518 to 1,909 s each on 16 vCPUs (AMD EPYC).", "r²SCAN+rVV10 relaxation in our DFT code, with the learned potential PET-MAD choosing the steps, 11 runs (129 to 145 atoms): 122 to 560 s each on 16 vCPUs (AMD EPYC, Intel Xeon).", "r²SCAN+rVV10 single point in our DFT code, with a search for lower electronic states, 14 runs (129 to 145 atoms): 237 to 777 s each on 16 vCPUs (AMD EPYC, AMD EPYC 9755, Intel Xeon).", "r²SCAN+rVV10 relaxation of a molecule in our DFT code, with the learned potential PET-MAD choosing the steps, 2 runs (5 to 16 atoms): 14 to 36 s each on 8 vCPUs (AMD EPYC).", "r²SCAN+rVV10 single point of a molecule in our DFT code, with a search for lower electronic states, 2 runs (5 to 16 atoms): 15 to 24 s each on 8 vCPUs (AMD EPYC).", "r²SCAN+rVV10 search for saddles and their ends in our DFT code, with the learned potential PET-MAD choosing the steps (145 atoms): 3,073 s on 16 vCPUs (Intel Xeon).", "rev-vdW-DF2 single point of a molecule in our DFT code, with a search for lower electronic states, 2 runs (5 to 16 atoms): 12 to 18 s each on 8 vCPUs (AMD EPYC, AMD EPYC 9755).", "RPBE single point of a molecule in our DFT code, with a search for lower electronic states, 2 runs (5 to 16 atoms): 7 to 15 s each on 8 vCPUs (AMD EPYC).", "HSE06-D3(BJ) single point of a molecule in our DFT code, with a search for lower electronic states, 2 runs (5 to 16 atoms): 13 to 27 s each on 8 vCPUs (AMD EPYC).", "ωB97M-V single point of a molecule in our DFT code, with a search for lower electronic states, 2 runs (5 to 16 atoms): 34 to 60 s each on 8 vCPUs (AMD EPYC).", "rev-vdW-DF2 single point in our DFT code, with a search for lower electronic states, 2 runs (129 to 140 atoms): 307 to 374 s each on 16 vCPUs (Intel Xeon).", "RPBE single point in our DFT code, with a search for lower electronic states, 2 runs (129 to 140 atoms): 137 to 152 s each on 16 vCPUs (AMD EPYC).", "a run of our DFT code that needed more memory, 2 runs (129 atoms): 426 to 1,112 s each on 16 vCPUs (AMD EPYC).", "HSE06-D3(BJ) single point in our DFT code, with a search for lower electronic states (129 atoms): 710 s on 32 vCPUs (AMD EPYC).", "ωB97M-V single point in our DFT code, with a search for lower electronic states (129 atoms): 3,825 s on 32 vCPUs (AMD EPYC).", "rev-vdW-DF2 single points on 4 structures in our DFT code, with a search for lower electronic states (145 atoms): 755 s on 16 vCPUs (AMD EPYC).", "RPBE single points on 4 structures in our DFT code, with a search for lower electronic states (145 atoms): 618 s on 16 vCPUs (AMD EPYC).", "HSE06-D3(BJ) single points on 4 structures in our DFT code, with a search for lower electronic states (145 atoms): 152 s on one H100.", "ωB97M-V single points on 4 structures in our DFT code, with a search for lower electronic states (145 atoms): 426 s on one H100.", "r²SCAN+rVV10 force constants by finite differences in our DFT code, 5 runs (129 to 145 atoms): 1,257 to 5,154 s each on 16 vCPUs (AMD EPYC, AMD EPYC 9755, Intel Xeon).", "r²SCAN+rVV10 force constants by finite differences in our DFT code, 2 runs (5 to 16 atoms): 74 to 82 s each on 8 vCPUs (AMD EPYC, AMD EPYC 9755).", "search for the lowest product with the learned potential PET-MAD and D3(BJ), 2 runs (145 atoms): 408 to 504 s each on 16 vCPUs (AMD EPYC).", "HSE06-D3(BJ) single point in our DFT code, with a search for lower electronic states (140 atoms): 40 s on one H100.", "ωB97M-V single point in our DFT code, with a search for lower electronic states (140 atoms): 110 s on one H100."]}